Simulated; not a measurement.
{"formula": "LiAgAl", "space_group": "P3m1", "property": "electric field gradients and quadrupole couplings", "method": {"name": "r²SCAN", "program": "dft", "known_error": "In our tests on 74 crystals, 83 quadrupole couplings of various elements lay typically 10% from the measured ones, and within 25% four times in five, though small ones can be far off."}, "notes": ["The gradients are for atoms at rest. Vzz is the tensor's principal value of largest size. A coupling is the size of eQVzz/h, for the isotope's tabulated quadrupole moment Q (Stone, IAEA, INDC(NDS)-0833, 2021). A site's number counts its element's sites in the structure's order."], "caution": "Some of these results are doubtful; see the notes after them.", "structure": {"cell": {"a": 4.416, "c": 5.488}, "sites": [["Li", "1a", 0, 0, 0], ["Li", "1b", "1/3", "2/3", 0.1478], ["Ag", "1a", 0, 0, 0.4928], ["Ag", "1c", "2/3", "1/3", 0.8494], ["Al", "1b", "1/3", "2/3", 0.6481], ["Al", "1c", "2/3", "1/3", 0.3412]], "relaxed_in": "r²SCAN", "starting_structure": "a calculated one from the Alexandria database"}, "values": {"sites": {"Li1": {"Vzz_1e21_V_per_m2": -0.04}, "Li2": {"Vzz_1e21_V_per_m2": -0.06, "asymmetry": 0.0, "isotope": "7Li", "quadrupole_coupling_size_MHz": 0.06, "highest_NQR_line_MHz": 0.03}, "Ag1": {"Vzz_1e21_V_per_m2": 3.72, "asymmetry": 0.0}, "Ag2": {"Vzz_1e21_V_per_m2": -2.36, "asymmetry": 0.0}, "Al1": {"Vzz_1e21_V_per_m2": 0.26, "asymmetry": 0.0, "Vzz_axis": "along c (towards a neighbouring Li)", "isotope": "27Al", "quadrupole_coupling_size_MHz": 0.922, "highest_NQR_line_MHz": 0.277}, "Al2": {"Vzz_1e21_V_per_m2": -0.14, "asymmetry": 0.0, "Vzz_axis": "along c (towards a neighbouring Ag)", "isotope": "27Al", "quadrupole_coupling_size_MHz": 0.486, "highest_NQR_line_MHz": 0.146}}}, "ground_state": {"method": "r²SCAN", "program": "dft", "energy_above_hull_meV_per_atom": 7, "magnetic_order": "none"}, "notes_on_the_results": {"notes": ["At Al2, a coarser mesh of k-points changes the gradient by 8%.", "By Löwdin's projections, Al1's p orbital along the axis of Vzz holds 0.95 electrons, and the two across it 0.93 each on average; Al2's p orbital along the axis of Vzz holds 0.96 electrons, and the two across it 0.92 each on average. These counts move charge from anions to cations, so they compare only between sites with like neighbours, and to about 0.03 electron. In our tests an imbalance of under 0.2 electron followed the gradient poorly.", "At Li1, Li2, Ag1 and Ag2, a coarser mesh of k-points may change the gradient by up to a quarter, or by 0.04 × 10²¹ V/m² where it is small.", "At Li1 the asymmetry comes out as 0.00, and 7Li's coupling and highest NQR line as 0.035 and 0.017 MHz. Only Vzz is given as a value, and it shows only that the gradient is near zero, since in a metal so small a one may be mostly the k-mesh's noise."]}, "run_times": {"this_property": ["r²SCAN single point with electric field gradients (6 atoms, 4,500 k-points): 15 s on 16 vCPUs (Intel Xeon).", "r²SCAN single point with electric field gradients (6 atoms, 2,304 k-points): 37 s on 4 vCPUs (Intel Xeon).", "r²SCAN single point (6 atoms, 972 k-points): 17 s on 4 vCPUs (Intel Xeon).", "Together these used 7.6 vCPU-minutes."]}}